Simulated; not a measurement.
{"formula": "C7H5Cl2N3", "space_group": "P-1", "property": "effective masses", "method": {"name": "r²SCAN+rVV10 without spin–orbit coupling or phonons, as the bare bands' conductivity masses, averaged over each edge's carriers at 300 K", "program": "The DFT code and BoltzTraP2 26.3.1"}, "notes": ["A carrier's mass is the harmonic mean over directions.", "The distance to the next band is the least at one k-point, among the states within 0.1 eV of the edge.", "Coordinates of k are in the reciprocal axes of the conventional cell.", "The remaining notes are on the crystal's structure and ground state.", "In a crystal of molecules, the gap in r²SCAN+rVV10 was typically 35 to 45% narrower than by G₀W₀ in our tests."], "values": {"electron_mass_mₑ": 8.2, "electron_masses_by_direction_mₑ": {"at 2° from a": 3.1, "at 14° from b": 38, "at 13° from the normal to the ab plane": 48}, "electron_density_of_states_mass_mₑ": 8.6, "effective_density_of_conduction_states_at_300_K_per_cm3": 6.3e+20, "conduction_bottom_at": "zone-boundary point k = (0, 0.5, −0.5)", "distance_to_the_next_conduction_band_eV": 0.01, "hole_mass_mₑ": 4.4, "hole_masses_by_direction_mₑ": {"at 11° from a": 2.0, "at 22° from b": 6.5, "at 20° from [111]": 23}, "hole_density_of_states_mass_mₑ": 4.9, "effective_density_of_valence_states_at_300_K_per_cm3": 2.8e+20, "valence_top_at": "zone-boundary point k = (0.5, −0.5, 0)", "distance_to_the_next_valence_band_eV": 0.01}, "structure": {"cell": {"a": 3.969, "b": 9.355, "c": 10.831, "alpha": 92.48, "beta": 99.25, "gamma": 96.6}, "sites": [["C", "2i", 0.0186, 0.2692, 0.0183], ["C", "2i", 0.1169, 0.3539, 0.2273], ["C", "2i", 0.1865, 0.3759, 0.1073], ["C", "2i", 0.2164, 0.1878, 0.5701], ["C", "2i", 0.2398, 0.8502, 0.8379], ["C", "2i", 0.3604, 0.0973, 0.6256], ["C", "2i", 0.4609, 0.0131, 0.3101], ["H", "2i", 0.082, 0.2644, 0.5185], ["H", "2i", 0.1845, 0.9809, 0.3014], ["H", "2i", 0.3586, 0.4663, 0.0868], ["H", "2i", 0.4316, 0.968, 0.112], ["H", "2i", 0.5205, 0.1145, 0.3673], ["N", "2i", 0.0871, 0.7549, 0.7427], ["N", "2i", 0.1919, 0.8419, 0.9588], ["N", "2i", 0.4567, 0.9619, 0.8137], ["Cl", "2i", 0.0894, 0.2789, 0.8652], ["Cl", "2i", 0.3145, 0.4781, 0.3475]], "relaxed_in": "r²SCAN+rVV10", "starting_structure": "a measured one from the Crystallography Open Database"}, "ground_state": {"method": "r²SCAN+rVV10", "program": "dft", "energy_above_hull_meV_per_atom": 388, "magnetic_order": "none"}, "notes_on_the_results": {"on_the_method": {"known_error": "We have no test on crystals of molecules or on bands as narrow as its electrons' and holes', whose masses depend strongly on the functional, and whose real carriers often hop as small polarons."}}, "run_times": {"this_property": ["r²SCAN+rVV10 single point with band energies, 5 runs (34 atoms, 24 k-points): from 10 s (bands at 82 k-points) to 26 s (bands at 288 k-points) on 16 vCPUs, summing to 94 s.", "BoltzTraP2, band interpolation and Boltzmann transport (34 atoms, 4 bands, 410 irreducible k-points): 5 s on 4 vCPUs (Intel Xeon).", "Together these used 25 vCPU-minutes."]}}